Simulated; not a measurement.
{"formula": "Y3Pt2", "space_group": "P-3m1", "property": "electric field gradients and quadrupole couplings", "method": {"name": "r²SCAN", "program": "dft", "known_error": "These runs use's own PAW data, which differ from the ground state's."}, "notes": ["The gradients are for atoms at rest. Vzz is the tensor's principal value of largest size. A site's number counts its element's sites in the structure's order.", "Spin–orbit coupling is left out, which can move the gradients at and beside Pt. In our tests it moved some heavy elements' by next to nothing, and Bi's in Bi₂Se₃ by over half.", "We haven't compared a gradient at Pt with measurement, so the known error doesn't cover it."], "caution": "Some of these results are doubtful; see the notes after them.", "structure": {"cell": {"a": 4.856, "c": 6.031}, "sites": [["Y", "1a", 0, 0, 0], ["Y", "2d", "1/3", "2/3", 0.3355], ["Pt", "2d", "1/3", "2/3", 0.8242]], "relaxed_in": "r²SCAN", "starting_structure": "a calculated one from the Alexandria database"}, "values": {"sites": {"Y1": {"Vzz_1e21_V_per_m2": 10.0, "asymmetry": 0.0}, "Y2": {"Vzz_1e21_V_per_m2": -4.54, "asymmetry": 0.0}, "Pt": {"Vzz_1e21_V_per_m2": 0.97, "asymmetry": 0.0, "Vzz_axis": "along c (towards a neighbouring Y)"}}}, "ground_state": {"method": "r²SCAN", "program": "dft", "energy_above_hull_meV_per_atom": 29, "magnetic_order": "none"}, "notes_on_the_results": {"notes": ["At Pt, a coarser mesh of k-points changes the gradient by 24%.", "By Löwdin's projections in the DFT code, Pt's d orbitals hold 8.99 electrons, and dxy + dx²−y² − (dxz + dyz)/2 − dz² is −0.01, with z along the axis of Vzz. These counts move charge from anions to cations, so they compare only between sites with like neighbours, and to about 0.03 electron. A positive imbalance makes Vzz more positive, but uneven p orbitals, which aren't counted, often outweigh it.", "The gradient at Pt is what is left of large parts that cancel.", "At Y1 and Y2, a coarser mesh of k-points may change the gradient by up to a quarter, or by 0.04 × 10²¹ V/m² where it is small.", "The remaining notes are on the crystal's structure and ground state.", "Another structure of this formula, one built by analogy with a form of Y₃Pd₂, in space group R-3, lies 19 meV per atom below the crystal."]}, "run_times": {"this_property": ["r²SCAN single point with electric field gradients (5 atoms, 3,888 k-points): 76 s on 4 vCPUs (Intel Xeon).", "r²SCAN single point with electric field gradients on a coarser k-mesh as a check (5 atoms, 1,764 k-points): 10 s on 4 vCPUs (AMD EPYC).", "r²SCAN single point (5 atoms, 900 k-points): 25 s on 4 vCPUs (Intel Xeon).", "Together these used 7.4 vCPU-minutes."]}}